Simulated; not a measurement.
{"formula": "Sr6IrAu2", "space_group": "Pnnm", "property": "electric field gradients and quadrupole couplings", "method": {"name": "r²SCAN", "program": "dft", "known_error": "These runs use's own PAW data, which differ from the ground state's."}, "notes": ["The gradients are for atoms at rest. Vzz is the tensor's principal value of largest size. A coupling is the size of eQVzz/h, for the isotope's tabulated quadrupole moment Q (Stone, IAEA, INDC(NDS)-0833, 2021). A site's number counts its element's sites in the structure's order.", "Spin–orbit coupling is left out, which can move the gradients at and beside Ir and Au. In our tests it moved some heavy elements' by next to nothing, and Bi's in Bi₂Se₃ by over half."], "caution": "Some of these results are doubtful; see the notes after them.", "structure": {"cell": {"a": 7.224, "b": 7.681, "c": 13.06}, "sites": [["Sr", "4g", 0.2256, 0.3176, 0], ["Sr", "8h", 0.2337, 0.8423, 0.1587], ["Ir", "2a", 0, 0, 0], ["Au", "4f", 0, 0.5, 0.1765]], "relaxed_in": "r²SCAN", "starting_structure": "a calculated one from the Alexandria database"}, "values": {"sites": {"Sr1": {"Vzz_1e21_V_per_m2": -1.36, "asymmetry": 0.02, "isotope": "87Sr", "quadrupole_coupling_size_MHz": 10.1, "highest_NQR_line_MHz": 1.68}, "Sr2": {"Vzz_1e21_V_per_m2": 4.67, "asymmetry": 0.81, "isotope": "87Sr", "quadrupole_coupling_size_MHz": 34.5, "highest_NQR_line_MHz": 5.42}, "Ir": {"Vzz_1e21_V_per_m2": 1.27, "asymmetry": 0.46, "isotope": "191Ir", "quadrupole_coupling_size_MHz": 25.0, "highest_NQR_line_MHz": 12.9}, "Au": {"Vzz_1e21_V_per_m2": 4.02, "asymmetry": 0.19, "Vzz_axis": "at 48° to its shortest bond (to Sr)", "isotope": "197Au", "quadrupole_coupling_size_MHz": 53.2, "highest_NQR_line_MHz": 26.8}}}, "ground_state": {"method": "r²SCAN", "program": "dft", "energy_above_hull_meV_per_atom": 36, "magnetic_order": "none"}, "notes_on_the_results": {"notes": ["By Löwdin's projections in the DFT code, Au's d orbitals hold 9.71 electrons, and dxy + dx²−y² − (dxz + dyz)/2 − dz² is 0.00, with z along the axis of Vzz. These counts move charge from anions to cations, so they compare only between sites with like neighbours, and to about 0.03 electron. A positive imbalance makes Vzz more positive, but uneven p orbitals, which aren't counted, often outweigh it.", "The gradient at Au is less sure than the known error says. Those of linear gold(I) were 11 to 38% too small, and those of square-planar gold(III) up to 1.9 mm/s off, most of all where the measured one is near zero.", "The gradient at Ir is less sure than the known error says.", "At Sr1, Sr2 and Ir, a coarser mesh of k-points may change the gradient by up to a quarter, or by 0.04 × 10²¹ V/m² where it is small.", "Where the asymmetry is near 1, Vzz's sign and axis say little."]}, "run_times": {"this_property": ["r²SCAN single point with electric field gradients (18 atoms, 280 k-points): 1.8 min on 4 vCPUs (Intel Xeon).", "r²SCAN single point with electric field gradients on a coarser k-mesh as a check (18 atoms, 120 k-points): 63 s on 4 vCPUs (Intel Xeon).", "r²SCAN single point (18 atoms, 120 k-points): 39 s on 16 vCPUs (Intel Xeon).", "Together these used 22 vCPU-minutes."]}}